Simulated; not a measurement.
{"formula": "Ag3TiTe4", "space_group": "P-43m", "property": "Bader charges", "method": {"name": "r²SCAN+rVV10, with Bader's analysis of the density", "program": "our DFT code", "known_error": "In our tests on over 100 crystals, our DFT code's and VASP's mean charges of an element differed by 0.01 e in the median, and by about 0.3 e at most, in perchlorates, where our DFT code's match a calculation with all the electrons."}, "notes": ["A Bader charge is not an oxidation state: in a salt it's usually smaller, and in an alloy it also counts how the atoms share the space.", "Our own script averages the atoms' charges, and gives any maximum of the density on a bond between two like atoms of a non-metal or metalloid to those atoms.", "Electrons between the atoms, as in an electride, count as an atom's unless the density has a maximum there.", "The values leave out spin–orbit coupling."], "values": {"mean_charges_e": {"Ag": 0.05, "Ti": 1.47, "Te": -0.4}, "mean_basin_volumes_Å3": {"Ag": 24.1, "Ti": 12.1, "Te": 42.9}}, "structure": {"cell": {"a": 6.348}, "sites": [["Ag", "3c", 0, 0.5, 0.5], ["Ti", "1b", 0.5, 0.5, 0.5], ["Te", "4e", 0.2557, 0.2557, 0.2557]], "relaxed_in": "r²SCAN+rVV10", "starting_structure": "a calculated one, made by putting other elements into a structure from the Materials Project or the Crystallography Open Database and relaxing it with the learned potential PET-OMat"}, "ground_state": {"method": "r²SCAN+rVV10", "program": "our DFT code", "energy_above_hull_meV_per_atom": 82, "magnetic_order": "none"}, "run_times": {"this_property": ["Our DFT code, r²SCAN+rVV10 single point with Bader charges (8 atoms, 500 k-points): 29 s on 4 vCPUs (AMD EPYC)."]}}